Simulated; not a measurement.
{"formula": "Li6Ni5O10", "space_group": "P-1", "property": "electric field gradients and quadrupole couplings", "method": {"name": "r²SCAN+U (U = 2.4 eV on Ni)", "program": "our DFT code", "known_error": "In our tests on 74 crystals, none a known magnet or with a U, 83 quadrupole couplings lay typically 10% from the measured ones, but small ones can be far off, and in four salts with nearly degenerate d orbitals Fe's Mössbauer splittings were mostly 1.6 to 3 times too large."}, "notes": ["The gradients are for atoms at rest. Vzz is the tensor's principal value of largest size. A coupling is the size of eQVzz/h, for the isotope's tabulated quadrupole moment Q (Stone, IAEA, INDC(NDS)-0833, 2021). A site's number counts its element's sites in the structure's order.", "The gradients are those of the magnetic state, whose order, uneven filling of the orbitals or slight distortion can give a site a gradient or an asymmetry that the structure's symmetry forbids. Where it makes a site's atoms differ, the largest is given. An NQR line leaves out the hyperfine field of that order, which would split it.", "The remaining notes are on the crystal's structure and ground state.", "r²SCAN+U can choose the wrong magnetic order, or give one to a crystal that really has none."], "caution": "Some of these results are doubtful; see the notes after them.", "structure": {"cell": {"a": 5.227, "b": 5.552, "c": 7.621, "alpha": 70.87, "beta": 70.13, "gamma": 66.62}, "sites": [["Li", "2i", 0.2221, 0.4244, 0.9061], ["Li", "2i", 0.2287, 0.5682, 0.2383], ["Li", "2i", 0.3328, 0.3996, 0.544], ["Ni", "1a", 0, 0, 0], ["Ni", "2i", 0.1952, 0.9893, 0.6034], ["Ni", "2i", 0.401, 0.0046, 0.1976], ["O", "2i", 0.0094, 0.7874, 0.8478], ["O", "2i", 0.161, 0.2197, 0.7749], ["O", "2i", 0.2471, 0.7722, 0.4198], ["O", "2i", 0.383, 0.2052, 0.3635], ["O", "2i", 0.426, 0.7929, 0.0355]], "relaxed_in": "r²SCAN+U (U = 2.4 eV on Ni)", "starting_structure": "a calculated one from the Materials Project"}, "values": {"sites": {"Li1": {"Vzz_1e21_V_per_m2": 0.3, "asymmetry": 0.66, "Vzz_axis": "at 77° to its shortest bond (to O)", "isotope": "7Li", "quadrupole_coupling_size_MHz": 0.292, "highest_NQR_line_MHz": 0.156}, "Li2": {"Vzz_1e21_V_per_m2": 0.2, "asymmetry": 0.99, "isotope": "7Li", "quadrupole_coupling_size_MHz": 0.198, "highest_NQR_line_MHz": 0.114}, "Li3": {"Vzz_1e21_V_per_m2": 0.16, "asymmetry": 1.0, "isotope": "7Li", "quadrupole_coupling_size_MHz": 0.153, "highest_NQR_line_MHz": 0.088}, "Ni1": {"Vzz_1e21_V_per_m2": -2.72, "asymmetry": 0.69, "isotope": "61Ni", "quadrupole_coupling_size_MHz": 10.6, "highest_NQR_line_MHz": 5.74}, "Ni2": {"Vzz_1e21_V_per_m2": -1.62, "asymmetry": 0.55, "isotope": "61Ni", "quadrupole_coupling_size_MHz": 6.34, "highest_NQR_line_MHz": 3.32}, "Ni3": {"Vzz_1e21_V_per_m2": -4.37, "asymmetry": 0.34, "isotope": "61Ni", "quadrupole_coupling_size_MHz": 17.1, "highest_NQR_line_MHz": 8.72}, "O1": {"Vzz_1e21_V_per_m2": -6.11, "asymmetry": 0.56, "isotope": "17O", "quadrupole_coupling_size_MHz": 3.78, "highest_NQR_line_MHz": 1.07}, "O2": {"Vzz_1e21_V_per_m2": 4.36, "asymmetry": 0.6, "isotope": "17O", "quadrupole_coupling_size_MHz": 2.7, "highest_NQR_line_MHz": 0.762}, "O3": {"Vzz_1e21_V_per_m2": 5.23, "asymmetry": 0.46, "isotope": "17O", "quadrupole_coupling_size_MHz": 3.23, "highest_NQR_line_MHz": 0.935}, "O4": {"Vzz_1e21_V_per_m2": -6.35, "asymmetry": 0.45, "isotope": "17O", "quadrupole_coupling_size_MHz": 3.93, "highest_NQR_line_MHz": 1.14}, "O5": {"Vzz_1e21_V_per_m2": -6.43, "asymmetry": 0.45, "isotope": "17O", "quadrupole_coupling_size_MHz": 3.98, "highest_NQR_line_MHz": 1.15}}}, "ground_state": {"method": "r²SCAN+U", "program": "our DFT code", "energy_above_hull_meV_per_atom": 70, "magnetic_order": "ferromagnetic", "kind_of_order_is_decided_in_this_method": false}, "notes_on_the_results": {"notes": ["The gradient at Ni1, Ni2 and Ni3 is less sure than the known error says. In our repeats of gradients over 0.3 × 10²¹ V/m² that passed our other checks, our DFT code's and VASP's sizes differed by over a quarter at 17 of 48 sites of Ni and 12 of 44 of Ir, against 4% of all others.", "At Ni1, Ni2, Ni3, O1, O2, O3, O4 and O5, a coarser mesh of k-points may change the gradient by up to a quarter, or by 0.04 × 10²¹ V/m² where it is small.", "Where the asymmetry is near 1, Vzz's sign and axis say little.", "The remaining notes are on the crystal's structure and ground state.", "The magnetic order is undecided, since the lowest states are too close to rank with confidence.", "The electrons with a U may settle in several states, and this is the lowest that a search found in this cell.", "The ground state's Fermi level lies about 0.2 eV below a gap of about 0.3 eV, with 1 hole between them for every 21 atoms.", "The crystal comes out as a metal with its U, which suits insulators: a U favours moments, and an order of charges or orbitals that would open a gap can be missed."]}, "run_times": {"this_property": ["Our DFT code, r²SCAN+U single point with electric field gradients, 2 runs (21 atoms, spin-polarised): 2.9 min (540 k-points) and 4.8 min (1,056 k-points) on 16 vCPUs (Intel Xeon)."]}}